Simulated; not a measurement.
{"formula": "Na4Zr3S8", "space_group": "R-3m", "property": "spin–orbit splittings at the band edges", "method": {"name": "r²SCAN with spin–orbit coupling", "program": "dft", "known_error": "In our tests on 11 semiconductors with no atom heavier than tellurium, r²SCAN's split-off energies were typically 5% under the measured ones (in Carrier and Wei, arXiv:cond-mat/0403409), while its gaps are usually too narrow, and its spin splittings have had only one test against measurement (Sakano et al., arXiv:1205.3005)."}, "notes": ["The bands, and so the gap, were made self-consistent with spin–orbit coupling, with no atom moved.", "The crystal has an inversion, which with time reversal keeps every level twofold, so no band's spins are split.", "The remaining notes are on the crystal's structure and ground state.", "The gap in r²SCAN is typically 20 to 30% too narrow, by our tests."], "structure": {"cell": {"a": 7.585, "c": 21.28}, "sites": [["Na", "3a", 0, 0, 0], ["Na", "3b", 0, 0, 0.5], ["Na", "6c", 0, 0, 0.3593], ["Zr", "9d", 0.5, 0, 0.5], ["S", "6c", 0, 0, 0.2333], ["S", "18h", 0.1559, 0.8441, 0.0984]], "relaxed_in": "r²SCAN", "starting_structure": "a calculated one from the Alexandria database"}, "values": {"r²SCAN_gap_without_the_coupling_eV": 1.52, "r²SCAN_gap_with_the_coupling_eV": 1.48, "valence_top_at": "Γ", "conduction_bottom_at": "Γ", "valence_spin_splitting_meV": 0, "valence_spin_splitting_coefficient_α_eV_Å": 0, "conduction_spin_splitting_meV": 0, "conduction_spin_splitting_coefficient_α_eV_Å": 0}, "ground_state": {"method": "r²SCAN", "program": "dft", "energy_above_hull_meV_per_atom": 59, "magnetic_order": "none"}, "notes_on_the_results": {"notes": ["Without the coupling, the conduction edge at Γ has three levels within 297 meV. With it, the second pair of levels there lies 5.0 meV higher than the first, and the third 299 meV higher. The closest fit to one threefold level has a split-off energy of 7.4 meV. That doesn't count as a value, since unrelated levels can fit so small an energy by chance.", "Without the coupling, the valence edge isn't a threefold level that lies clear of the other bands, so it gets no split-off energy."]}, "run_times": {"this_property": ["r²SCAN+SOC single point with band energies (15 atoms, 3×3×3 k-mesh, with a search for the band edges over many further k-points): 9 s on 16 vCPUs (Intel Xeon)."]}}